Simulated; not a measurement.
{"series": "Wet etching by H₃PO₄, with 6 further water molecules: Si–NH₂, with NH₂ or OH on the centre", "what_changes": "the number of OH groups on the centre", "about": "These values are gathered from the members' own records, and the series may have further members that aren't given here. A pair of members is compared in the methods that have both. The methods disagree on it if two put it in opposite orders, each by more than any stated margin, and it's otherwise too close to tell if one is within that margin. Signs are counted likewise. A percentage is null where the mean size is within the margin. Agreement between methods doesn't show that they're right.", "quantities": [{"quantity": "the free-energy barrier at 25 °C, in kJ/mol, as the largest rise from the separate reactants, their complex or an intermediate", "methods_and_checks": ["Each cluster is a free molecule, whose name gives the bond that breaks after a dash, or as atoms 1 and 2 of its SMILES, and one step's rate isn't a film's etch rate. The functionals' values are def2-TZVPD single points by PySCF 2.15.1, in SMD water unless another continuum is named, on B3LYP-D4's structures, which a learned potential proposed, and with B3LYP-D4's vibrations. Any CCSD(T) is Psi4 1.11's DLPNO, with MP2's correction to the basis limit and ωB97M-V's solvation. The separate reactants are the cluster alone, and the etchant with its waters, each at 1 mol/L but for water, which is pure. Every method's barrier is along the path whose top is the lowest found by ωB97M-V, though it may start from a minimum beside that path, and every method's highest free energy is on that same path, which needn't be the lowest by the other methods. These calculations missed their check against measurements. ωB97M-V's barriers are 13 kJ/mol (17%) off on average for molecules in water, and order 49 of 53 clearly different pairs rightly, but its differences are about as far off as the measured ones are large. Against films' etch rates it's 27 kJ/mol (30%) off for Si, Ge and their compounds, and 44 (54%) too low for metals' oxides. It orders only 24 of 35 clear pairs of films rightly, and wrongly makes nitride faster than silica in dilute HF, and Ge slower than Si in H₂O₂."], "members": [{"member": "Si(NH₂)₃–NH₂", "note": "Associative.", "ωB97M-V": 40.7, "PBE0-D3(BJ)": 46.9, "r²SCAN-D4": 47.0, "LC-ωPBE-D3(BJ)": 48.0, "ωB97M-V in C-PCM": 36.1}, {"member": "Si(OH)₃–NH₂", "note": "Associative. Its record lists a doubt.", "ωB97M-V": 26.8, "PBE0-D3(BJ)": 28.6, "r²SCAN-D4": 29.2, "LC-ωPBE-D3(BJ)": 33.6, "ωB97M-V in C-PCM": 22.7}], "agreement": {"margin": 4.0, "all methods": {"on_each_member's_sign": {"agree": 2, "disagree": 0}, "on_each_pair's_order": {"agree": 1, "disagree": 0}}, "PBE0-D3(BJ) against ωB97M-V": {"on_each_member's_sign": {"agree": 2, "disagree": 0}, "on_each_pair's_order": {"agree": 1, "disagree": 0}, "mean_difference": 4.0, "mean_absolute_difference_as_percent_of_the_mean_size": 11.9, "mean_absolute_difference_in_changes_between_members_as_percent_of_their_mean_size": 31.7}, "r²SCAN-D4 against ωB97M-V": {"on_each_member's_sign": {"agree": 2, "disagree": 0}, "on_each_pair's_order": {"agree": 1, "disagree": 0}, "mean_difference": 4.35, "mean_absolute_difference_as_percent_of_the_mean_size": 12.9, "mean_absolute_difference_in_changes_between_members_as_percent_of_their_mean_size": 28.1}, "LC-ωPBE-D3(BJ) against ωB97M-V": {"on_each_member's_sign": {"agree": 2, "disagree": 0}, "on_each_pair's_order": {"agree": 1, "disagree": 0}, "mean_difference": 7.05, "mean_absolute_difference_as_percent_of_the_mean_size": 20.9, "mean_absolute_difference_in_changes_between_members_as_percent_of_their_mean_size": 3.6}, "ωB97M-V in C-PCM against ωB97M-V": {"on_each_member's_sign": {"agree": 2, "disagree": 0}, "on_each_pair's_order": {"agree": 1, "disagree": 0}, "mean_difference": -4.35, "mean_absolute_difference_as_percent_of_the_mean_size": 12.9, "mean_absolute_difference_in_changes_between_members_as_percent_of_their_mean_size": 3.6}}}, {"quantity": "the path's highest free energy above the separate reactants at 25 °C, in kJ/mol", "methods_and_checks": ["Each cluster is a free molecule, whose name gives the bond that breaks after a dash, or as atoms 1 and 2 of its SMILES, and one step's rate isn't a film's etch rate. The functionals' values are def2-TZVPD single points by PySCF 2.15.1, in SMD water unless another continuum is named, on B3LYP-D4's structures, which a learned potential proposed, and with B3LYP-D4's vibrations. Any CCSD(T) is Psi4 1.11's DLPNO, with MP2's correction to the basis limit and ωB97M-V's solvation. The separate reactants are the cluster alone, and the etchant with its waters, each at 1 mol/L but for water, which is pure. Every method's barrier is along the path whose top is the lowest found by ωB97M-V, though it may start from a minimum beside that path, and every method's highest free energy is on that same path, which needn't be the lowest by the other methods. These calculations missed their check against measurements. ωB97M-V's barriers are 13 kJ/mol (17%) off on average for molecules in water, and order 49 of 53 clearly different pairs rightly, but its differences are about as far off as the measured ones are large. Against films' etch rates it's 27 kJ/mol (30%) off for Si, Ge and their compounds, and 44 (54%) too low for metals' oxides. It orders only 24 of 35 clear pairs of films rightly, and wrongly makes nitride faster than silica in dilute HF, and Ge slower than Si in H₂O₂."], "members": [{"member": "Si(NH₂)₃–NH₂", "ωB97M-V": 1.4, "PBE0-D3(BJ)": -1.7, "r²SCAN-D4": -1.9, "LC-ωPBE-D3(BJ)": -4.7, "ωB97M-V in C-PCM": 26.4}, {"member": "Si(OH)₃–NH₂", "ωB97M-V": 4.3, "PBE0-D3(BJ)": 2.2, "r²SCAN-D4": -4.3, "LC-ωPBE-D3(BJ)": 6.2, "ωB97M-V in C-PCM": 12.1}], "agreement": {"margin": 4.0, "all methods": {"on_each_member's_sign": {"agree": 0, "disagree": 2}, "on_each_pair's_order": {"agree": 0, "disagree": 1}}, "PBE0-D3(BJ) against ωB97M-V": {"on_each_member's_sign": {"agree": 0, "disagree": 0, "too_close_to_tell": 2}, "on_each_pair's_order": {"agree": 0, "disagree": 0, "too_close_to_tell": 1}, "mean_difference": -2.6, "mean_absolute_difference_as_percent_of_the_mean_size": null, "mean_absolute_difference_in_changes_between_members_as_percent_of_their_mean_size": null}, "r²SCAN-D4 against ωB97M-V": {"on_each_member's_sign": {"agree": 0, "disagree": 1, "too_close_to_tell": 1}, "on_each_pair's_order": {"agree": 0, "disagree": 0, "too_close_to_tell": 1}, "mean_difference": -5.95, "mean_absolute_difference_as_percent_of_the_mean_size": null, "mean_absolute_difference_in_changes_between_members_as_percent_of_their_mean_size": null}, "LC-ωPBE-D3(BJ) against ωB97M-V": {"on_each_member's_sign": {"agree": 1, "disagree": 0, "too_close_to_tell": 1}, "on_each_pair's_order": {"agree": 0, "disagree": 0, "too_close_to_tell": 1}, "mean_difference": -2.1, "mean_absolute_difference_as_percent_of_the_mean_size": null, "mean_absolute_difference_in_changes_between_members_as_percent_of_their_mean_size": null}, "ωB97M-V in C-PCM against ωB97M-V": {"on_each_member's_sign": {"agree": 1, "disagree": 0, "too_close_to_tell": 1}, "on_each_pair's_order": {"agree": 0, "disagree": 0, "too_close_to_tell": 1}, "mean_difference": 16.4, "mean_absolute_difference_as_percent_of_the_mean_size": null, "mean_absolute_difference_in_changes_between_members_as_percent_of_their_mean_size": null}}}, {"quantity": "the free energy of the whole reaction with the neutral reagent, between separate molecules with no explicit water at 25 °C, in kJ/mol", "methods_and_checks": ["Each cluster is a free molecule, whose name gives the bond that breaks after a dash, or as atoms 1 and 2 of its SMILES, and one step's rate isn't a film's etch rate. The functionals' values are def2-TZVPD single points by PySCF 2.15.1, in SMD water unless another continuum is named, on B3LYP-D4's structures, which a learned potential proposed, and with B3LYP-D4's vibrations. Any CCSD(T) is Psi4 1.11's DLPNO, with MP2's correction to the basis limit and ωB97M-V's solvation. The separate reactants are the cluster alone, and the etchant with its waters, each at 1 mol/L but for water, which is pure.", "Against eight measured equilibria, ωB97M-V's net reactions are 28 kJ/mol (109%) too favourable for the four in which HF replaces a borate's OH, and 6 (47%) off on average for the rest."], "members": [{"member": "Si(NH₂)₃–NH₂", "note": "The form of N[Si](N)(N)OP(=O)(O)O that is used has NH₃(Si) and O(P) in place of the named form's NH₂(Si) and OH(P), since none was found that is clearly lower by ωB97M-V.", "ωB97M-V": -85.9, "PBE0-D3(BJ)": -88.6, "r²SCAN-D4": -91.3, "LC-ωPBE-D3(BJ)": -91.4, "CCSD(T)": -85.3, "ωB97M-V in C-PCM": -76.3}, {"member": "Si(OH)₃–NH₂", "ωB97M-V": -37.0, "PBE0-D3(BJ)": -35.3, "r²SCAN-D4": -38.9, "LC-ωPBE-D3(BJ)": -35.6, "CCSD(T)": -39.1, "ωB97M-V in C-PCM": -44.4}], "agreement": {"margin": 4.0, "all methods": {"on_each_member's_sign": {"agree": 2, "disagree": 0}, "on_each_pair's_order": {"agree": 1, "disagree": 0}}, "PBE0-D3(BJ) against ωB97M-V": {"on_each_member's_sign": {"agree": 2, "disagree": 0}, "on_each_pair's_order": {"agree": 1, "disagree": 0}, "mean_difference": -0.5, "mean_absolute_difference_as_percent_of_the_mean_size": 3.6, "mean_absolute_difference_in_changes_between_members_as_percent_of_their_mean_size": 9.0}, "r²SCAN-D4 against ωB97M-V": {"on_each_member's_sign": {"agree": 2, "disagree": 0}, "on_each_pair's_order": {"agree": 1, "disagree": 0}, "mean_difference": -3.65, "mean_absolute_difference_as_percent_of_the_mean_size": 5.9, "mean_absolute_difference_in_changes_between_members_as_percent_of_their_mean_size": 7.2}, "LC-ωPBE-D3(BJ) against ωB97M-V": {"on_each_member's_sign": {"agree": 2, "disagree": 0}, "on_each_pair's_order": {"agree": 1, "disagree": 0}, "mean_difference": -2.05, "mean_absolute_difference_as_percent_of_the_mean_size": 5.6, "mean_absolute_difference_in_changes_between_members_as_percent_of_their_mean_size": 14.1}, "CCSD(T) against ωB97M-V": {"on_each_member's_sign": {"agree": 2, "disagree": 0}, "on_each_pair's_order": {"agree": 1, "disagree": 0}, "mean_difference": -0.75, "mean_absolute_difference_as_percent_of_the_mean_size": 2.2, "mean_absolute_difference_in_changes_between_members_as_percent_of_their_mean_size": 5.5}, "ωB97M-V in C-PCM against ωB97M-V": {"on_each_member's_sign": {"agree": 2, "disagree": 0}, "on_each_pair's_order": {"agree": 1, "disagree": 0}, "mean_difference": 1.1, "mean_absolute_difference_as_percent_of_the_mean_size": 13.8, "mean_absolute_difference_in_changes_between_members_as_percent_of_their_mean_size": 34.8}}}]}